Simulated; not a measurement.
{"formula": "Ca2YbCu2O4Cl2", "space_group": "I4/mmm", "property": "electric field gradients and quadrupole couplings", "method": {"name": "r²SCAN+U (U = 3 eV on Cu)", "program": "dft", "known_error": "In our tests on 74 crystals, none a known magnet or with a U, 83 quadrupole couplings lay typically 10% from the measured ones, but small ones can be far off, and in four salts with nearly degenerate d orbitals Fe's Mössbauer splittings were mostly 1.6 to 3 times too large."}, "notes": ["The gradients are for atoms at rest. Vzz is the tensor's principal value of largest size. A coupling is the size of eQVzz/h, for the isotope's tabulated quadrupole moment Q (Stone, IAEA, INDC(NDS)-0833, 2021).", "Spin–orbit coupling is left out, which can move the gradients at and beside Yb. In our tests it moved some heavy elements' by next to nothing, and Bi's in Bi₂Se₃ by over half.", "The gradients are those of the magnetic state, whose order, uneven filling of the orbitals or slight distortion can give a site a gradient or an asymmetry that the structure's symmetry forbids. Where it makes a site's atoms differ, the largest is given. An NQR line leaves out the hyperfine field of that order, which would split it.", "The remaining notes are on the crystal's structure and ground state.", "r²SCAN binds trivalent Yb too weakly, by about 0.6 eV for each Yb atom beyond its usual error, and divalent YbCl₂ by 0.4, in our tests against measurement. It also puts Yb's filled 4f levels too high, which narrows the gap of a compound of divalent Yb or closes it.", "r²SCAN+U can choose the wrong magnetic order, or give one to a crystal that really has none."], "caution": "Some of these results are doubtful; see the notes after them.", "structure": {"cell": {"a": 3.89, "c": 20.99}, "sites": [["Ca", "4e", 0, 0, 0.1475], ["Yb", "2a", 0, 0, 0], ["Cu", "4e", 0, 0, 0.431], ["O", "8g", 0, 0.5, 0.0715], ["Cl", "4e", 0, 0, 0.2982]], "relaxed_in": "r²SCAN+U (U = 3 eV on Cu)", "starting_structure": "a calculated one from the Open Quantum Materials Database"}, "values": {"sites": {"Ca": {"Vzz_1e21_V_per_m2": 0.34, "asymmetry": 0.12, "isotope": "43Ca", "quadrupole_coupling_size_MHz": 0.337, "highest_NQR_line_MHz": 0.072}, "Yb": {"Vzz_1e21_V_per_m2": null}, "Cu": {"Vzz_1e21_V_per_m2": 2.93, "asymmetry": 0.04, "Vzz_axis": "along c", "isotope": "63Cu", "quadrupole_coupling_size_MHz": 15.6, "highest_NQR_line_MHz": 7.79}, "O": {"Vzz_1e21_V_per_m2": 7.25, "asymmetry": 0.16, "isotope": "17O", "quadrupole_coupling_size_MHz": 4.49, "highest_NQR_line_MHz": 1.34}, "Cl": {"Vzz_1e21_V_per_m2": -0.65, "asymmetry": 0.05, "isotope": "35Cl", "quadrupole_coupling_size_MHz": 1.29, "highest_NQR_line_MHz": 0.643}}}, "ground_state": {"method": "r²SCAN+U", "program": "dft", "energy_above_hull_meV_per_atom": 86, "magnetic_order": "antiferromagnetic"}, "notes_on_the_results": {"notes": ["In 10²¹ V/m², Vzz comes out as +0.8 (asymmetry 0.01) at Yb. That isn't given as a value, since the f shell may be partly filled, and this calculation can't be relied on for which of its orbitals are filled.", "By Löwdin's projections, Cu's d orbitals hold 9.50 electrons, and dxy + dx²−y² − (dxz + dyz)/2 − dz² is −0.32, with z along the axis of Vzz. These counts move charge from anions to cations, so they compare only between sites with like neighbours, and to about 0.03 electron. A positive imbalance makes Vzz more positive, but uneven p orbitals, which aren't counted, often outweigh it.", "At Ca, O and Cl, a coarser mesh of k-points may change the gradient by up to a quarter, or by 0.04 × 10²¹ V/m² where it is small.", "The remaining notes are on the crystal's structure and ground state.", "The electrons with a U may settle in several states, and this is the lowest that a search found in this cell.", "The crystal comes out as a metal with its U, which suits insulators: a U favours moments, and an order of charges or orbitals that would open a gap can be missed."]}, "run_times": {"this_property": ["r²SCAN+U single point with electric field gradients, 2 runs (22 atoms, spin-polarised): 7.7 min (756 k-points) and 11 min (320 k-points) on 16 vCPUs (Intel Xeon).", "r²SCAN+U single point (22 atoms, 320 k-points, spin-polarised): 3.4 min on 16 vCPUs (Intel Xeon).", "Together these used 5.9 vCPU-hours."]}}